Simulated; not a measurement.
{"formula": "Tl4CeTe4", "space_group": "C2/m", "property": "relaxed structure and formation energy", "method": {"name": "r²SCAN+rVV10", "program": "our DFT code", "known_error": "On compounds with a large volume per atom in our tests, it missed measured formation enthalpies by 0.06 eV per atom and volumes by 1.7% on average. Its competing phases and elements may have used any of our builds. Put on one zero, their energies agreed within 0.13 meV per atom in nine of ten, but about one magnetic run in fifty ended in another state."}, "notes": ["A learned potential took the relaxation's first steps, and DFT finished it. No distortion of lower symmetry was looked for, except any that an order of spins or orbitals brings, so the crystal may be unstable against one.", "The values with spin–orbit coupling rest on a further run, with no atom moved. All the others leave it out. In our tests on six compounds, our DFT code and VASP differed by 0.01 eV per atom on average in the coupling's effect on the formation energy.", "The hull is built from a list of measured and predicted phases of these elements, in the same method. Most of those were relaxed by a learned potential and then loosely by DFT, which in a few left the potential's cell as it was.", "Without spin–orbit coupling, which lowers free atoms of Tl, Pb, Bi and Po, the cohesive energy is too high.", "A label such as Tl1 counts that element's sites, in the structure's order.", "The formation energy is relative to hcp Tl, fcc Ce and trigonal Te.", "Our list of phases has no other structure of this formula, so none was compared.", "r²SCAN leaves the 4f electron of trivalent Ce at the Fermi level, which can make an insulator a metal. A partly filled 4f shell has several states in r²SCAN, and a calculation can end in one that is up to 0.1 eV per atom above the lowest.", "With spin–orbit coupling a gap in r²SCAN+rVV10 is usually too narrow, so it needn't be nearer the real one than the gap without."], "caution": "Some of these results are doubtful; see the notes after them.", "values": {"formation_energy_eV_per_atom": -0.694, "energy_above_hull_meV_per_atom": 47, "cohesive_energy_eV_per_atom": 3.34, "band_gap_eV": 0.42, "gap_is_direct": true, "least_direct_gap_eV": 0.42, "density_g_per_cm3": 7.64, "volume_Å3_per_atom": 35.47, "magnetic_order": "none", "formation_energy_with_spin_orbit_eV_per_atom": -0.651, "band_gap_with_spin_orbit_eV": 0.3, "least_direct_gap_with_spin_orbit_eV": 0.36, "dimensions_of_bonding": 3, "is_polar": false, "nearest_neighbours_Å": {"Ce–Te": 3.05, "Tl–Te": 3.17}, "neighbours": {"Tl1": "5 Te (1 at 3.22, 2 at 3.33 and 2 at 3.55 Å)", "Tl2": "4 Te (2 at 3.17, 1 at 3.36 and 1 at 3.47 Å) and 1 Tl at 3.71 Å [TlTe₄, all to one side, with angles of 82, 84, 93 and 159°]", "Ce": "6 Te (2 at 3.05 and 4 at 3.10 Å) [CeTe₆ octahedron, angles 85 to 95°]", "Te1": "1 Ce at 3.05 Å and 5 Tl (2 at 3.17, 2 at 3.33 and 1 at 3.47 Å)", "Te2": "2 Ce at 3.10 Å and 4 Tl (1 at 3.22, 1 at 3.36 and 2 at 3.55 Å)"}, "lowest_mixture_of_other_formulas": [{"formula": "Tl9CeTe6", "space_group": "I4/m", "share_of_atoms": 0.79, "formation_energy_eV_per_atom": -0.578, "structure_is_from": "the Materials Project"}, {"formula": "CeTe3", "space_group": "Cmcm", "share_of_atoms": 0.112, "formation_energy_eV_per_atom": -1.173, "structure_is_from": "the Materials Project"}, {"formula": "Ce10Te19", "space_group": "P4_2/n", "share_of_atoms": 0.098, "formation_energy_eV_per_atom": -1.563, "structure_is_from": "the Materials Project"}], "energy_above_that_mixture_meV_per_atom": 47}, "structure": {"cell": {"a": 14.636, "b": 4.586, "c": 10.932, "beta": 119.53}, "sites": [["Tl", "4i", 0.1862, 0, 0.7519], ["Tl", "4i", 0.4251, 0, 0.5962], ["Ce", "2a", 0, 0, 0], ["Te", "4i", 0.1746, 0, 0.3059], ["Te", "4i", 0.387, 0, 0.064]], "relaxed_in": "r²SCAN+rVV10", "before_relaxation": {"source": "a calculated one from the Alexandria database", "space_group": "C2/m", "cell": {"a": 15.64, "b": 4.645, "c": 10.966, "beta": 118.48}, "sites": [["Tl", "4i", 0.2069, 0, 0.7828], ["Tl", "4i", 0.4113, 0, 0.5875], ["Ce", "2a", 0, 0, 0], ["Te", "4i", 0.1716, 0, 0.2956], ["Te", "4i", 0.4024, 0, 0.0817]]}}, "notes_on_the_results": {"notes": ["With a gap as narrow as this crystal's, r²SCAN+rVV10 can put the wrong valley lowest, as it does in Ge.", "Through its 5 Te, Tl1 shares edges with 5 Tl and 3 Ce, and corners with 7 Tl (Tl–Te–Tl 72 to 173°) and 2 Ce. Through its 4 Te, Tl2 shares edges with 3 Tl and 2 Ce, and corners with 9 Tl (Tl–Te–Tl 72 to 173°) and 1 Ce. Through its 6 Te, Ce shares edges with 10 Tl and 2 Ce, and corners with 6 Tl.", "No moments survive from a start with parallel spins.", "The band gap is direct, at a point near k = (0.12, 0, −0.39). The conduction bands are as low at the zone-boundary point k = (0.5, 0.5, 0), to within 0.01 eV. Here k is in the reciprocal axes of the conventional cell.", "Spin–orbit coupling changes the gap by at most a third, and on average narrows the direct gaps by under a third of the least one, so the bands are taken not to be inverted by it.", "In r²SCAN+rVV10, a gap as narrow as this crystal's is often half the real one, or less.", "Its Ce comes out tetravalent, with no moment, which is doubtful in a compound without N, O, F or Cl: in our tests Ce was trivalent in all 30 such compounds that had a gap and a measured structure, though most of their formulas ask for that. So the real crystal, if it exists, may have moments on Ce, and then a narrower gap or none, whatever the method's usual error."]}, "run_times": {"relaxation_and_ground_state": ["The learned potential PET-MAD, first guess at the structure, which DFT may not use (9 atoms): 15 s on 4 vCPUs (AMD EPYC).", "Our DFT code, r²SCAN+rVV10 single point, 2 runs (9 atoms): 7 s (48 k-points) and 21 s (30 k-points, spin-polarised) on 4 vCPUs (Intel Xeon).", "Our DFT code, r²SCAN+rVV10 single point (9 atoms, 160 k-points): 7 s on 16 vCPUs (AMD EPYC).", "Our DFT code, r²SCAN+rVV10 relaxation, 3 runs (9 atoms): from 10 s (120 k-points, 2 steps) to 14 s (81 k-points, 5 steps) on 16 vCPUs (AMD EPYC), summing to 38 s.", "Our DFT code, r²SCAN+rVV10 single point with band energies, 2 runs (9 atoms, 81 k-points): 10 s (bands at 58 k-points) and 13 s (bands at 133 k-points) on 16 vCPUs (AMD EPYC).", "Our DFT code, r²SCAN+rVV10 single point with band energies (9 atoms, 81 k-points, bands at 10 k-points): 11 s on 4 vCPUs (Intel Xeon).", "Our DFT code, r²SCAN+rVV10+SOC single point with band energies, 2 runs (9 atoms, 48 k-points): 9 s (bands at 13 k-points) and 13 s (with a search for the band edges over many further k-points) on 16 vCPUs (AMD EPYC).", "Together these used 28 vCPU-minutes."]}}